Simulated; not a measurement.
{"formula": "PbBr2", "space_group": "Pnma", "property": "lattice thermal conductivity", "of": {"temperature_K": 300}, "method": {"name": "the phonons' Boltzmann equation with three-phonon, four-phonon and isotope scattering, and wave-like tunnelling between branches, on forces from r²SCAN+rVV10", "program": "The DFT code, phono3py 4.13 and FourPhonon 1.3, with our own scripts for the force constants", "known_error": "In our tests near 300 K, some in PBEsol, crystals that were too anharmonic for this method or had imaginary modes came out at 0.3 to 4 times the measured value."}, "notes": ["An element's sites are numbered in the order in which the structure lists them.", "Wavevectors q are in the reciprocal axes of the conventional cell.", "The vibrations are calculated without spin–orbit coupling, which can shift them with such heavy atoms.", "The remaining notes are on the crystal's structure and ground state.", "Without spin–orbit coupling, the gap in r²SCAN+rVV10 of a halide of Tl or Pb is typically about 10% too narrow.", "With spin–orbit coupling a gap in r²SCAN+rVV10 is usually too narrow, so it needn't be nearer the real one than the gap without."], "caution": "Some of these results are doubtful; see the notes after them.", "values": {"conductivity_W_per_m_K": null}, "structure": {"cell": {"a": 8.004, "b": 4.725, "c": 9.58}, "sites": [["Pb", "4c", 0.2344, 0.25, 0.0895], ["Br", "4c", 0.0172, 0.25, 0.8384], ["Br", "4c", 0.1419, 0.25, 0.4206]], "relaxed_in": "r²SCAN+rVV10", "starting_structure": "a measured one from the Crystallography Open Database"}, "ground_state": {"method": "r²SCAN+rVV10", "program": "dft", "energy_above_hull_meV_per_atom": 0, "magnetic_order": "none"}, "notes_on_the_results": {"notes": ["The conductivity isn't settled, since at 300 K the calculated widths of its phonons are on average 12.1% of their frequencies, and we trust this perturbation theory only up to 8%. The fitted force constants give no imaginary phonon.", "The solution itself came to 0.44 W/(m K), as a mean over directions. That and the figures below may be far off, and count as no values. In our tests, crystals that were too anharmonic mostly came out at 0.4 to 0.9 times their measured conductivities, but CuI at 4 times. The force constants were fitted to the forces in 118 randomly displaced supercells, with Born charges found by perturbation theory with r²SCAN.", "By direction, the solution came to 0.43 W/(m K) along a, 0.56 along b and 0.32 along c.", "The heat capacity is 1.35 MJ/(m³ K). In displacements as large as classical thermal motion's, the cubic forces are 24% of the harmonic ones. The strongest bonds set that figure, which says little of a loosely held atom. Over all the modes, most of which carry little heat, the phonons' widths are on average 12.1% of their frequencies. Four-phonon collisions make 16% of the scattering of those that carry the heat.", "Half of the heat is carried by phonons below 20 cm⁻¹, and nine tenths below 86, in a spectrum that reaches 151. Half is carried by free paths of over 5.5 nm, in modes that hold 1.1% of the heat capacity. Half is carried by phonons that are faster than 1.1 km/s, and half by those that live longer than 4.3 ps. These medians follow whichever modes still carry the heat, so more scattering can raise them.", "By frequency, in steps of 20 cm⁻¹ from zero, the shares of the heat are 49, 24, 10, 6, 4 and 4%, with 3% above 120. By branch, counted from the lowest at each wavevector, the first 6 carry 26, 22, 12, 5, 4 and 3%, and the other 30 together 29%.", "These are the 8 modes with the largest shares of the heat on this mesh of 637 wavevectors, each with its number of equivalent wavevectors, its frequency, speed and lifetime, and their joint share: branch 1 at q = (0, 1/13, 0), ×2, 8 cm⁻¹, 1.4 km/s, 61 ps, 3.2%; branch 2 at q = (0, 0, 1/7), ×2, 7 cm⁻¹, 1.3 km/s, 71 ps, 3.0%; branch 3 at q = (0, 1/13, 0), ×2, 13 cm⁻¹, 2.4 km/s, 17 ps, 2.5%; branch 2 at q = (1/7, 1/13, 1/7), ×8, 13 cm⁻¹, 1.5 km/s, 12 ps, 2.2%; branch 3 at q = (0, 0, 1/7), ×2, 11 cm⁻¹, 2.2 km/s, 17 ps, 2.0%; branch 3 at q = (1/7, 0, 0), ×2, 14 cm⁻¹, 2.3 km/s, 12 ps, 1.8%; branch 1 at q = (1/7, 1/13, 1/7), ×8, 9 cm⁻¹, 1.1 km/s, 17 ps, 1.8%; branch 2 at q = (1/7, 1/13, 0), ×4, 9 cm⁻¹, 1.3 km/s, 22 ps, 1.7%. The modes nearest Γ also stand for the longer waves that the mesh misses, so their shares, and those of the lowest frequencies, depend on the mesh. The four-phonon rates are sampled at random, so the lifetime and share of a mode that is scattered mostly that way can be far off.", "It would be 12% higher without four-phonon scattering, the same with one isotope of each element, and the same by relaxation times, which treat every collision as resisting the flow. Tunnelling between modes gives 43% of it, or 0.19 W/(m K), which is left out of the shares of the heat above. Our own correction for the longest sound waves, which phono3py's mesh samples poorly, gives 7% of the conductivity. In grains of 100 nm, whose walls scatter every phonon, it is 0.40 W/(m K), or 91% as much. That includes 0.19 W/(m K) of tunnelling, which was calculated again with the walls' scattering added to the modes' widths. Of the heat in those grains, tunnelling aside, half is carried below 23 cm⁻¹ and nine tenths below 93, and the lowest three branches carry 54%. With tunnelling, the conductivity within such a grain is 0.41 W/(m K) along a, 0.52 along b and 0.29 along c. Tunnelling isn't calculated again for the mean values without four-phonon scattering and with one isotope of each element, but is held at 0.19 W/(m K).", "By the fitted force constants, the lowest optical mode at Γ is 20 cm⁻¹, moving the atoms mostly along a, with 57% of its kinetic energy on Pb and 43% on Br (24% on Br1 and 19% on Br2); and the lowest mode of the waves that double the cell, at q = (0, 0, 1/2), is 13 cm⁻¹, moving the atoms mostly along a, with 56% of its kinetic energy on Pb and 44% on Br (22% on Br1 and 21% on Br2). Under 40 cm⁻¹ the fit can be off by tens of cm⁻¹, and can hide a weak instability. A mode can be low because its atoms are heavy, so these shares needn't show which atom is held most loosely.", "At 300 K its phonons are strongly damped. Heat then also shifts their frequencies, which is left out, and can change the value by a third or more.", "A separate calculation of its harmonic spectrum, by frozen waves, found no imaginary mode at its own wavevectors."]}, "run_times": {"this_property": ["Drawing of randomly displaced supercells: 2 s on 4 vCPUs (AMD EPYC).", "r²SCAN+rVV10 single point, 84 runs: from 6 s (48 atoms, 3 k-points) to 14 s (60 atoms, 6 k-points) on 16 vCPUs (AMD EPYC), summing to 13 min.", "r²SCAN+rVV10 single point, 38 runs: from 13 s (36 atoms, 3 k-points) to 21 s (60 atoms, 1 k-point) on 4 vCPUs (AMD EPYC), summing to 11 min.", "r²SCAN DFPT permittivity and Born charges with their ground state (12 atoms, 45 k-points, further k-points of its own for the field's response): 15 s on 16 vCPUs (AMD EPYC).", "phono3py and FourPhonon, phonon Boltzmann transport with three-phonon scattering and randomly sampled four-phonon processes, after a fit of force constants to given forces (12 atoms, 637 three-phonon q-points): 2.7 min on 16 vCPUs (Intel Xeon).", "Together these used 5.0 vCPU-hours."]}}